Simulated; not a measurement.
{"formula": "BaBe2SnCl8", "space_group": "R-3", "property": "orbital make-up of the electronic states", "method": {"name": "r²SCAN+rVV10, with Löwdin's projections of the states", "program": "our DFT code", "known_error": "In our tests on 61 crystals, our DFT code and VASP agreed within 0.05 eV on a centre and 1 point on a share nine times in ten, but another choice of orbitals often changes a share by 10 to 60% of itself, and typically moves a centre by 0.1 eV, or by 0.3 for an early metal's d and 0.7 for a metal's p."}, "notes": ["Our DFT code projects the states on free atoms' orbitals, made orthogonal by Löwdin's method, and our own script averages over energy, so counts and shares are approximate.", "A shell's centre is the mean energy of the middle 80% of its filled states, over all its element's atoms, and its marks are the means around their 10% and 90% points. Its count includes its share of the bonds, so a formally empty shell has one too.", "Energies are from the valence-band top, and states are counted down to −17 eV. A shell may have gaps between its marks, so its centre is a mean and needn't be a level. Weight in a distant band can pull a mark far out, and the centre too.", "The shares of the highest filled and the lowest empty state are means over any states that are degenerate with them. Those within 0.3 eV can differ, since a flatter band nearby can outweigh that state.", "The rest of the states lies in shells that aren't named, such as most elements' outer s, or in no orbital, as between the atoms. Most metals' empty p shells aren't projected on, so their neighbours' counts and shares take in part of that weight.", "The empty d shell of Ba is projected on for the shares, and not for the counts.", "The d shell of Ba is wide enough to take in part of the neighbours' states, so its weight in the filled states can be too high.", "These states are calculated without spin–orbit coupling, which would split Ba 5p and Sn 5p.", "The remaining notes are on the crystal's structure and ground state.", "The gap of a halide in r²SCAN+rVV10 is typically 25 to 35% too narrow, by our tests.", "With spin–orbit coupling a gap in r²SCAN+rVV10 is usually too narrow, so it needn't be nearer the real one than the gap without."], "values": {"filled_shells": {"Ba 5p": {"electrons_per_atom": 6.0, "centre_eV": -11.94, "lower_mark_eV": -12.0, "upper_mark_eV": -11.9}, "Sn 5s": {"electrons_per_atom": 1.9, "centre_eV": -4.31, "lower_mark_eV": -6.4, "upper_mark_eV": -0.1}, "Sn 5p": {"electrons_per_atom": 1.2, "centre_eV": null, "lower_mark_eV": null, "upper_mark_eV": -2.1}, "Cl 3p": {"electrons_per_atom": 5.5, "centre_eV": -2.38, "lower_mark_eV": -4.3, "upper_mark_eV": -1.1}}, "shares_within_0.3_eV_of_the_valence_band_top_percent": {"Cl 3p": 65, "Sn 5s": 29, "Ba 5d": 2, "the rest": 4}, "shares_within_0.3_eV_of_the_conduction_band_bottom_percent": {"Sn 5p": 67, "Cl 3p": 11, "Ba 5d": 7, "the rest": 15}, "shares_of_the_highest_filled_state_percent": {"Cl 3p": 68, "Sn 5s": 27, "Ba 5d": 1, "the rest": 4}, "shares_of_the_lowest_empty_state_percent": {"Sn 5p": 65, "Ba 5d": 14, "Cl 3p": 8, "the rest": 13}}, "structure": {"cell": {"a": 6.132, "c": 26.258}, "sites": [["Ba", "3a", 0, 0, 0], ["Be", "6c", 0, 0, 0.2555], ["Sn", "3b", 0, 0, 0.5], ["Cl", "6c", 0, 0, 0.3317], ["Cl", "18f", 0.0031, 0.3762, 0.4359]], "relaxed_in": "r²SCAN+rVV10", "starting_structure": "a calculated one from the Alexandria database"}, "ground_state": {"method": "r²SCAN+rVV10", "program": "our DFT code", "energy_above_hull_meV_per_atom": 22, "magnetic_order": "none"}, "notes_on_the_results": {"notes": ["Part of Sn 5p lies far down, among the s bands, which pull its lower mark down to −14.8 eV, and can pull its centre too, which comes out at −4.61 eV, so neither is given as a value.", "The highest energy at which Ba 5p holds most of the states is −11.85 eV, and the next band begins 5.50 eV above that."]}, "run_times": {"this_property": ["Our DFT code, r²SCAN+rVV10 single point with density of states, 2 runs (12 atoms, 5×5×5 k-mesh, 11×11×11 k-mesh for the density of states): 33 to 38 s each on 16 vCPUs (Intel Xeon).", "Of these, the runs added for the analysis of the shells (methods run: r²SCAN+rVV10) used 8.8 vCPU-minutes.", "Of these, the runs added for the analysis of the band edges (methods run: r²SCAN+rVV10) used 10 vCPU-minutes.", "A calculation may also rest on runs that weren't added for it."]}}